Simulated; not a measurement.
{"formula": "BaPt2GaGe", "space_group": "I4mm", "property": "Bader charges", "method": {"name": "r²SCAN, with Bader's analysis of the density", "program": "our DFT code", "known_error": "In our tests on over 100 crystals, our DFT code's and VASP's mean charges of an element differed by 0.01 e in the median, and by about 0.3 e at most, in perchlorates, where our DFT code's match a calculation with all the electrons."}, "notes": ["A Bader charge is not an oxidation state: in a salt it's usually smaller, and in an alloy it also counts how the atoms share the space.", "Our own script averages the atoms' charges, and gives any maximum of the density on a bond between two like atoms of a non-metal or metalloid to those atoms.", "Electrons between the atoms, as in an electride, count as an atom's unless the density has a maximum there.", "The values leave out spin–orbit coupling."], "values": {"mean_charges_e": {"Ba": 1.34, "Pt": -0.91, "Ga": 0.34, "Ge": 0.14}, "mean_basin_volumes_Å3": {"Ba": 25.7, "Pt": 23.9, "Ga": 17.5, "Ge": 19.4}}, "structure": {"cell": {"a": 4.463, "c": 11.088}, "sites": [["Ba", "2a", 0, 0, 0], ["Pt", "4b", 0, 0.5, 0.2471], ["Ga", "2a", 0, 0, 0.3522], ["Ge", "2a", 0, 0, 0.6446]], "relaxed_in": "r²SCAN", "starting_structure": "a calculated one from the Alexandria database"}, "ground_state": {"method": "r²SCAN", "program": "our DFT code", "energy_above_hull_meV_per_atom": 89, "magnetic_order": "none"}, "run_times": {"this_property": ["Our DFT code, r²SCAN single point with Bader charges (5 atoms, 864 k-points): 29 s on 4 vCPUs (Intel Xeon)."]}}